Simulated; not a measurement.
{"formula": "CeAgP4O12", "space_group": "P2_1/c", "property": "band gap and magnetic moments under pressure", "method": {"name": "r²SCAN+U (U = 1 eV on Ce), from cells of slightly less and more volume with the shape and atoms relaxed, at 0 K", "program": "dft", "known_error": "In our tests of r²SCAN on nine mostly stiff crystals without moments, the gap's dE/d ln V was on average 1.0 eV from the measured one and its dE/dP 7 meV per GPa, though a soft crystal's error per GPa can be many times that, and those tests say nothing of a magnet's slopes."}, "notes": ["The remaining notes are on the crystal's structure and ground state.", "In our tests on UO₂, CeO₂ and CeF₃, the gap in r²SCAN+U was about 1 to 3 eV too narrow (against the measured gaps in Chen and Kaltsoyannis, J. Phys. Chem. C 126, 11426, 2022; Lukens et al., Chemical Science, 2023; and Itoh et al., Journal of Luminescence, 2009).", "r²SCAN+U can choose the wrong magnetic order, or give one to a crystal that really has none."], "caution": "Some of these results are doubtful; see the notes after them.", "values": {"gap_slope_with_pressure_meV_per_GPa": -1.2, "gap_slope_with_log_volume_eV": 0.06, "least_direct_gap_slope_with_log_volume_eV": 0.02, "log_moment_slope_with_log_volume": 0.01, "hydrostatic_bulk_modulus_GPa": 49.6}, "structure": {"cell": {"a": 7.295, "b": 13.208, "c": 12.349, "beta": 125.54}, "sites": [["Ag", "4e", 0.0641, 0.2256, 0.0668], ["Ce", "4e", 0.4608, 0.2155, 0.9757], ["P", "4e", 0.0069, 0.5985, 0.2553], ["P", "4e", 0.1184, 0.6142, 0.7371], ["P", "4e", 0.3396, 0.627, 0.1947], ["P", "4e", 0.4298, 0.0882, 0.6977], ["O", "4e", 0.0788, 0.5144, 0.7926], ["O", "4e", 0.0881, 0.1426, 0.8957], ["O", "4e", 0.0964, 0.6213, 0.1667], ["O", "4e", 0.1913, 0.6033, 0.4007], ["O", "4e", 0.1953, 0.1642, 0.2949], ["O", "4e", 0.2153, 0.6901, 0.8458], ["O", "4e", 0.3015, 0.579, 0.7128], ["O", "4e", 0.323, 0.71, 0.1074], ["O", "4e", 0.347, 0.1595, 0.5843], ["O", "4e", 0.3521, 0.5227, 0.1335], ["O", "4e", 0.3623, 0.1066, 0.7891], ["O", "4e", 0.481, 0.1311, 0.1597]], "relaxed_in": "r²SCAN+U (U = 1 eV on Ce)", "starting_structure": "a calculated one from the Materials Project"}, "ground_state": {"method": "r²SCAN+U", "program": "dft", "energy_above_hull_meV_per_atom": 0, "band_gap_eV": 2.03, "magnetic_order": "ferromagnetic", "kind_of_order_is_decided_in_this_method": false}, "notes_on_the_results": {"notes": ["With 2% less and more volume (steps of 0.02 in ln V), and the shape and atoms relaxed, in the same magnetic order, the pressure changes by +1.05 and −0.94 GPa, which is a bulk modulus of 49.6 GPa. Each 1% of volume changes a by 0.19%, b by 0.40% and c by 0.37%, and the angles too.", "The r²SCAN+U gap changes by −1 meV when squeezed and by +1 meV when stretched, so dE/d ln V is 0.06 eV and dE/dP is −1.2 meV per GPa.", "The least direct gap changes by 0 meV when squeezed and by +1 meV when stretched, so its dE/d ln V is 0.02 eV and its dE/dP is −0.5 meV per GPa.", "The integral of the spin density's size, which is 0.06 μB per atom, changes by −0.03% when squeezed and by +0.01% when stretched, so d ln m/d ln V is 0.01. The net moment doesn't change.", "A slope of under 1 eV in the volume is within the method's error, so even its sign is unsure.", "The remaining notes are on the crystal's structure and ground state.", "The magnetic order is undecided, since the lowest states are too close to rank with confidence."]}, "run_times": {"this_property": ["r²SCAN+U relaxation in a fixed cell, 7 runs (72 atoms, 40 k-points, spin-polarised): from 26 min (9 steps) to 2.5 h (12 steps) on 16 vCPUs, summing to 7.4 h.", "r²SCAN+U single point with band energies, 3 runs (72 atoms, 40 k-points, spin-polarised): from 12 min to 16 min (both of those: bands at 23 k-points) on 16 vCPUs (Intel Xeon), summing to 41 min.", "Together these used 129 vCPU-hours."]}}